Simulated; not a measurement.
{"material": "amorphous SiO₂/largely crystalline HfO₂ with an oxide layer of 75% Ta and 25% Dy", "family": "dipole layers between amorphous silica and largely crystalline hafnia", "design": {"dopant": "Dy", "codopant": "Ta", "share": 75}, "added_cations_1e14_per_cm2": {"Dy": 1.81, "Ta": 5.44}, "method": "Learned potentials made this structure. NEP89 quenched the two films, and PET-MAD relaxed them, and then, with every mass set to 25 u, melted the middle of the stack at 5000 K, held it at 3200 K for 4.5 ps, cooled it to 1400 K in 9 ps and then to 100 K, and relaxed it. r²SCAN in our DFT code at 500 eV (PAW, Γ point, dipole correction) then relaxed it for up to 12 steps, towards 0.12 eV/Å. Atoms tagged 0 stayed where the potentials put them, and those tagged 2 moved as one body. The undoped stacks' and crystalline oxides' values were calculated beforehand in our DFT code, with the same PAW files. A threshold shift is the vacuum step of a blank, which is the same stack with a layer of HfO₂, less this stack's. The learned potential is poor for open 4f shells, so it melted Y in place of Dy, and only the DFT relaxation tells the two apart. There Dy is trivalent, with its 4f electrons held in the core, so their levels are left out of the gap.", "check_against_measurements": "This method missed its check: for six elements, differences between mean shifts were 0.32 V off, where 0.25 was allowed and predicting no change gives 0.44. That supports a large change's direction, and not its size. The other quantities are unchecked. Measured with Dy alone, in other stacks: about −0.25 V from a 1 nm cap, of which an unknown share reached the interface (Van Elshocht et al., Journal of Vacuum Science and Technology B 27, 209, 2009).", "limits": "There is no silicon channel, gate metal or fixed charge, and the layer was put at the interface by hand. The potentials have no explicit long-range electrostatics. PET-MAD's energies favour large dipoles more than r²SCAN's do, so it probably exaggerates differences between layers. The slab's free faces can set its gap. The melt's height is fixed by an assumed volume for each oxide, which the added thickness mostly repeats.", "note": "This is one small glass. Its step scatters from glass to glass by 0.6 to 1.2 V, depending on the layer, so only the mean of many is a prediction. A state's shares are as our DFT code divides it among the atoms, and another division would give other shares.", "caution": "Some of these results are doubtful; see the notes after them.", "zero_of_the_shifts": "The blank only adds HfO₂ to HfO₂, which should shift nothing, yet its vacuum step lies 0.26 ± 0.05 V from that of the stack with no layer, for an unknown cause. So the zero of these shifts is unsure by about that much, and those from the blank were mostly more negative than the measured ones. This layer's mean shift is negative from the blank and positive from the stack with no layer, so the calculation doesn't show which way it moves a threshold.", "threshold_shift_of_all_cells_V": {"mean": -0.129, "standard_error": 0.079, "cells": 127, "mean_from_the_stack_with_no_layer": 0.136}, "r2SCAN": {"vacuum_step_hafnia_less_silica_eV": -2.666, "slab_gap_eV": 2.816, "highest_filled_state_shares": {"O": 0.95, "Si": 0.04, "Hf": 0.0, "Dy": 0.01, "Ta": 0.0}, "lowest_empty_state_shares": {"O": 0.39, "Si": 0.0, "Hf": 0.59, "Dy": 0.0, "Ta": 0.01}, "threshold_shift_V": 1.278, "largest_force_left_eV_per_angstrom": 0.06, "dopants": {"Dy": {"effective_coordination_number": 5.53, "oxygen_bond_angstrom": 2.262, "share_of_its_oxygens_on_Si": 0.5, "share_of_its_oxygens_on_Hf": 0.4}, "Ta": {"effective_coordination_number": 4.24, "oxygen_bond_angstrom": 1.879, "share_of_its_oxygens_on_Si": 0.1, "share_of_its_oxygens_on_Hf": 0.52}}, "Si_O_Si_bridges": 45, "oxygens_on_one_Si": 6, "O_O_bonds": 0}, "structure_from_the_learned_potentials": {"cell_angstrom": [10.5, 10.5, 30.0], "elements": "O O O Si O O Si Si O O O O O O Si O O Si Si O O O Si O O Si Si Si Si O O O Si Si O O O O O O O O O Si O Si O O O O O O Si Si Si O Si O Si O Si O O Si O Si Si O O O O O O O Hf O O O Hf O O O Hf O O O O Hf Hf Hf O Hf Hf Hf O Hf Hf O Hf O Hf Hf O O O Hf Hf O O O O O Hf O O O Hf O O O Hf Hf O Hf O Hf Hf O O O O O O O O O Hf O O O O O O O Dy Ta Ta O O O O Ta Dy O O O O Ta O O O O O Ta O Ta O O O O", "tags": "00101011101100111000011000001111010101111000110011001100011111110000110021212221121112122211212111211121221221111212221222212111111222112222121211111111111111111111111111", "positions_angstrom": [[1.993, 1.491, 9.037], [4.124, 2.274, 7.64], [2.404, 0.208, 14.961], [9.264, 4.665, 6.116], [7.318, 0.076, 12.795], [5.684, 2.677, 5.609], [4.749, 9.858, 9.664], [2.657, 3.386, 11.525], [8.264, 0.813, 10.495], [8.797, 4.752, 7.67], [6.774, 5.892, 13.927], [0.579, 5.758, 9.816], [2.145, 7.383, 8.1], [10.11, 0.345, 8.792], [6.466, 5.357, 10.806], [9.056, 8.906, 10.332], [3.344, 3.424, 10.029], [0.971, 0.713, 8.03], [4.201, 2.12, 6.034], [4.209, 0.537, 5.672], [8.827, 8.846, 6.125], [2.758, 1.906, 12.207], [8.754, 10.175, 9.425], [0.707, 1.694, 6.747], [6.186, 9.282, 6.105], [2.077, 8.446, 6.867], [9.853, 7.606, 6.435], [4.667, 9.713, 6.493], [3.444, 0.502, 11.861], [8.605, 7.712, 13.477], [0.56, 6.569, 12.299], [6.74, 4.91, 9.253], [0.854, 7.152, 9.065], [8.397, 3.588, 11.495], [7.365, 2.613, 7.739], [4.135, 6.406, 13.947], [4.688, 10.034, 8.081], [5.0, 5.846, 11.22], [2.953, 7.108, 11.857], [1.188, 8.262, 10.239], [4.049, 0.646, 10.353], [10.065, 7.369, 8.062], [2.804, 2.816, 5.461], [7.881, 3.848, 8.657], [6.063, 9.624, 10.598], [6.059, 9.747, 12.247], [1.689, 9.894, 7.472], [1.978, 3.761, 7.738], [9.342, 4.818, 11.855], [7.388, 6.578, 11.376], [3.549, 8.567, 6.192], [7.71, 10.076, 8.129], [3.902, 5.939, 12.405], [0.322, 5.307, 11.398], [2.926, 2.761, 8.607], [8.186, 3.61, 5.443], [1.425, 3.113, 6.353], [3.832, 8.555, 9.938], [8.568, 0.834, 12.084], [8.612, 2.387, 12.521], [7.239, 7.106, 12.913], [3.374, 4.427, 12.525], [4.707, 0.009, 12.757], [2.641, 8.386, 10.98], [9.304, 6.249, 5.699], [7.235, 2.443, 6.117], [7.643, 9.903, 6.518], [7.726, 0.898, 5.826], [8.705, 3.298, 9.916], [1.136, 3.886, 11.466], [0.268, 4.088, 5.782], [0.856, 7.983, 5.884], [8.297, 4.854, 24.505], [9.266, 8.322, 20.829], [1.753, 3.102, 24.129], [1.905, 4.55, 20.186], [8.295, 1.355, 24.5], [0.282, 10.103, 22.744], [9.668, 8.352, 23.03], [4.199, 1.339, 20.933], [6.648, 8.557, 20.794], [0.28, 3.104, 22.742], [5.586, 5.17, 18.862], [2.533, 5.78, 16.358], [10.495, 8.288, 17.102], [3.004, 10.11, 22.546], [1.282, 6.871, 19.512], [1.754, 10.103, 24.131], [1.754, 6.601, 24.125], [7.004, 6.602, 24.133], [4.16, 6.724, 18.89], [3.334, 3.062, 20.29], [4.42, 8.354, 23.027], [2.901, 10.316, 20.367], [3.048, 8.354, 24.497], [7.879, 10.188, 20.46], [8.006, 6.617, 20.443], [9.486, 1.207, 20.905], [7.0, 3.102, 24.13], [5.475, 3.634, 15.384], [8.216, 3.015, 20.468], [9.69, 7.713, 15.355], [0.605, 1.353, 24.557], [8.081, 6.545, 16.214], [3.048, 4.852, 24.495], [9.668, 1.353, 23.03], [0.15, 1.125, 18.904], [5.857, 8.356, 24.557], [5.53, 3.101, 22.739], [3.879, 8.391, 20.857], [6.994, 4.699, 20.269], [1.469, 0.403, 17.468], [5.37, 8.461, 19.235], [3.006, 6.604, 22.541], [9.598, 1.178, 16.989], [5.532, 6.604, 22.743], [4.415, 1.352, 23.03], [0.607, 4.855, 24.555], [6.871, 1.409, 16.615], [8.256, 10.103, 22.546], [7.003, 10.103, 24.129], [9.666, 4.853, 23.03], [8.298, 8.353, 24.503], [0.162, 4.944, 19.222], [0.607, 8.35, 24.556], [2.954, 6.436, 20.44], [10.436, 8.27, 19.014], [0.595, 2.795, 14.759], [5.394, 5.994, 16.665], [1.92, 1.715, 19.802], [9.444, 4.911, 20.941], [8.254, 6.603, 22.547], [0.282, 6.602, 22.735], [5.856, 4.852, 24.554], [7.043, 1.478, 20.102], [6.672, 6.883, 18.925], [4.419, 4.852, 23.025], [5.854, 1.352, 24.556], [3.001, 3.098, 22.542], [3.046, 1.354, 24.505], [4.351, 4.891, 20.816], [8.252, 3.106, 22.545], [0.346, 8.907, 14.346], [5.534, 10.104, 22.737], [0.265, 0.571, 14.788], [5.515, 2.671, 16.901], [7.021, 5.19, 15.673], [0.024, 5.905, 14.947], [0.4, 4.348, 17.361], [8.44, 3.917, 15.453], [9.755, 3.017, 19.167], [10.311, 4.206, 15.6], [10.227, 8.537, 12.165], [4.176, 1.335, 16.741], [1.061, 9.782, 19.845], [3.655, 8.542, 16.324], [9.182, 10.086, 18.843], [3.865, 6.726, 15.787], [9.322, 6.481, 18.934], [2.379, 9.739, 11.87], [3.88, 9.849, 18.7], [4.445, 3.387, 18.554], [8.363, 9.471, 15.744], [3.023, 10.367, 16.623], [6.775, 9.734, 18.437], [8.064, 0.052, 17.144], [6.082, 8.262, 12.898], [6.774, 4.077, 17.597], [9.934, 0.245, 12.689], [6.844, 4.019, 11.646]]}, "structure_after_r2SCAN": {"cell_angstrom": [10.5, 10.5, 30.0], "elements": "O O O Si O O Si Si O O O O O O Si O O Si Si O O O Si O O Si Si Si Si O O O Si Si O O O O O O O O O Si O Si O O O O O O Si Si Si O Si O Si O Si O O Si O Si Si O O O O O O O Hf O O O Hf O O O Hf O O O O Hf Hf Hf O Hf Hf Hf O Hf Hf O Hf O Hf Hf O O O Hf Hf O O O O O Hf O O O Hf O O O Hf Hf O Hf O Hf Hf O O O O O O O O O Hf O O O O O O O Dy Ta Ta O O O O Ta Dy O O O O Ta O O O O O Ta O Ta O O O O", "tags": "00101011101100111000011000001111010101111000110011001100011111110000110021212221121112122211212111211121221221111212221222212111111222112222121211111111111111111111111111", "positions_angstrom": [[1.993, 1.491, 9.037], [4.124, 2.274, 7.64], [2.563, 0.037, 14.782], [9.264, 4.665, 6.116], [7.292, 0.104, 12.81], [5.684, 2.677, 5.609], [4.775, 9.867, 9.658], [2.621, 3.386, 11.494], [8.285, 0.779, 10.517], [8.797, 4.752, 7.67], [6.866, 5.848, 13.86], [0.577, 5.742, 9.783], [2.145, 7.383, 8.1], [10.11, 0.345, 8.792], [6.441, 5.336, 10.786], [9.058, 8.876, 10.288], [3.347, 3.434, 10.025], [0.971, 0.713, 8.03], [4.201, 2.12, 6.034], [4.209, 0.537, 5.672], [8.827, 8.846, 6.125], [2.797, 1.929, 12.204], [8.757, 10.169, 9.41], [0.707, 1.694, 6.747], [6.186, 9.282, 6.105], [2.077, 8.446, 6.867], [9.853, 7.606, 6.435], [4.667, 9.713, 6.493], [3.464, 0.522, 11.84], [8.701, 7.64, 13.42], [0.602, 6.526, 12.242], [6.723, 4.889, 9.242], [0.854, 7.152, 9.065], [8.393, 3.578, 11.486], [7.365, 2.613, 7.739], [4.233, 6.305, 13.94], [4.688, 10.034, 8.081], [4.967, 5.814, 11.198], [3.018, 7.222, 11.955], [1.22, 8.244, 10.24], [4.097, 0.667, 10.348], [10.065, 7.369, 8.062], [2.804, 2.816, 5.461], [7.881, 3.848, 8.657], [6.081, 9.606, 10.604], [6.068, 9.733, 12.247], [1.689, 9.894, 7.472], [1.978, 3.761, 7.738], [9.325, 4.822, 11.844], [7.365, 6.57, 11.328], [3.549, 8.567, 6.192], [7.71, 10.076, 8.129], [3.884, 5.948, 12.391], [0.31, 5.269, 11.352], [2.926, 2.761, 8.607], [8.186, 3.61, 5.443], [1.425, 3.113, 6.353], [3.846, 8.57, 9.934], [8.569, 0.819, 12.106], [8.639, 2.38, 12.51], [7.301, 7.088, 12.866], [3.253, 4.481, 12.491], [4.696, -0.036, 12.747], [2.668, 8.419, 10.983], [9.304, 6.249, 5.699], [7.235, 2.443, 6.117], [7.643, 9.903, 6.518], [7.726, 0.898, 5.826], [8.699, 3.283, 9.913], [1.08, 3.82, 11.403], [0.268, 4.088, 5.782], [0.856, 7.983, 5.884], [8.578, 4.716, 24.339], [9.551, 8.196, 20.668], [2.034, 2.964, 23.963], [2.205, 4.415, 19.978], [8.576, 1.217, 24.335], [0.562, 9.965, 22.578], [9.949, 8.214, 22.864], [4.476, 1.209, 20.779], [6.926, 8.423, 20.64], [0.56, 2.966, 22.576], [5.868, 5.017, 18.694], [2.713, 5.723, 16.424], [10.83, 8.002, 16.92], [3.285, 9.972, 22.38], [1.549, 6.747, 19.409], [2.035, 9.965, 23.965], [2.035, 6.463, 23.959], [7.285, 6.464, 23.967], [4.425, 6.591, 18.724], [3.611, 2.919, 20.106], [4.701, 8.216, 22.862], [3.184, 10.18, 20.202], [3.329, 8.216, 24.331], [8.183, 10.017, 20.288], [8.293, 6.482, 20.278], [9.78, 1.04, 20.744], [7.281, 2.964, 23.964], [5.667, 3.504, 15.215], [8.513, 2.882, 20.303], [9.981, 7.477, 15.174], [0.886, 1.215, 24.391], [8.34, 6.375, 16.082], [3.329, 4.714, 24.33], [9.948, 1.215, 22.864], [0.416, 0.991, 18.778], [6.138, 8.218, 24.392], [5.811, 2.963, 22.574], [4.18, 8.248, 20.702], [7.301, 4.544, 20.086], [1.583, 0.154, 17.251], [5.637, 8.322, 19.078], [3.287, 6.466, 22.376], [9.744, 1.206, 16.966], [5.813, 6.466, 22.577], [4.696, 1.214, 22.864], [0.888, 4.717, 24.389], [7.008, 1.203, 16.395], [8.536, 9.965, 22.38], [7.284, 9.965, 23.964], [9.947, 4.715, 22.864], [8.579, 8.215, 24.337], [0.447, 4.835, 19.045], [0.888, 8.212, 24.39], [3.238, 6.29, 20.271], [10.735, 8.136, 18.821], [0.772, 2.568, 14.65], [5.632, 5.829, 16.575], [2.235, 1.563, 19.562], [9.74, 4.8, 20.782], [8.535, 6.465, 22.381], [0.563, 6.464, 22.57], [6.136, 4.714, 24.388], [7.381, 1.328, 19.878], [6.936, 6.735, 18.793], [4.7, 4.714, 22.86], [6.135, 1.214, 24.39], [3.282, 2.96, 22.376], [3.327, 1.216, 24.339], [4.642, 4.749, 20.655], [8.533, 2.968, 22.38], [0.567, 8.731, 14.185], [5.815, 9.966, 22.571], [0.374, 0.348, 14.761], [5.705, 2.52, 16.707], [7.232, 5.056, 15.53], [0.298, 5.669, 14.764], [0.543, 4.195, 17.194], [8.598, 3.749, 15.232], [10.103, 2.899, 19.103], [10.472, 3.991, 15.434], [10.272, 8.517, 12.063], [4.279, 1.265, 16.573], [1.34, 9.653, 19.703], [3.938, 8.452, 16.212], [9.472, 9.911, 18.651], [4.06, 6.599, 15.78], [9.593, 6.367, 18.773], [2.359, 9.8, 11.804], [4.152, 9.722, 18.556], [4.7, 3.25, 18.395], [8.82, 9.44, 15.64], [3.203, 10.242, 16.426], [7.057, 9.574, 18.285], [8.3, -0.028, 17.015], [6.161, 8.257, 12.922], [7.008, 3.891, 17.417], [9.904, 0.176, 12.736], [6.837, 4.009, 11.64]]}, "notes_on_the_results": {"known_limit": "Where our DFT code holds a lanthanide's 4f shell in the core, it uses pslibrary's PAW files with an added f projector. That projector was set by agreement with VASP, so a repeat in VASP isn't wholly independent. "}, "run_times": ["melt and quench of 2 cells with the learned potential PET-MAD, 64 runs (170 atoms): 2,599 to 6,915 s each on 4 vCPUs (AMD EPYC, Intel Xeon).", "r²SCAN relaxation in our DFT code, 128 runs (170 atoms): 125 to 1,267 s each on 16 vCPUs (AMD EPYC, Intel Xeon).", "HSE06 single point in our DFT code, 4 runs (170 atoms): 543 to 1,200 s each on 16 vCPUs (AMD EPYC, Intel Xeon)."]}